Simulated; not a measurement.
{"formula": "Hf2MoAl", "space_group": "P4/mmm", "property": "orbital make-up of the electronic states", "method": {"name": "r²SCAN, with Löwdin's projections of the states", "program": "our DFT code", "known_error": "In our tests on 61 crystals, our DFT code and VASP agreed within 0.05 eV on a centre and 1 point on a share nine times in ten, but another choice of orbitals often changes a share by 10 to 60% of itself, and typically moves a centre by 0.1 eV, or by 0.3 for an early metal's d and 0.7 for a metal's p."}, "notes": ["Our DFT code projects the states on free atoms' orbitals, made orthogonal by Löwdin's method, and our own script averages over energy, so counts and shares are approximate.", "A shell's centre is the mean energy of the middle 80% of its filled states, over all its element's atoms, and its marks are the means around their 10% and 90% points. Its count includes its share of the bonds, so a formally empty shell has one too.", "Energies are from the Fermi level, and states are counted down to −17 eV. A shell may have gaps between its marks, so its centre is a mean and needn't be a level. Weight in a distant band can pull a mark far out, and the centre too.", "Densities of states are of both spins, and are converged to about 5%, except beside narrow peaks and in dips. Those at the Fermi level are averaged over about 0.1 eV, so beside a steep edge they take in its tail.", "The rest of the states lies in shells that aren't named, such as most elements' outer s, or in no orbital, as between the atoms. Most metals' empty p shells aren't projected on, so their neighbours' counts and shares take in part of that weight.", "These states are calculated without spin–orbit coupling, which would split Hf 5d."], "structure": {"cell": {"a": 4.558, "c": 3.542}, "sites": [["Hf", "2e", 0, 0.5, 0.5], ["Mo", "1a", 0, 0, 0], ["Al", "1c", 0.5, 0.5, 0]], "relaxed_in": "r²SCAN", "starting_structure": "a calculated one from the Alexandria database"}, "values": {"filled_shells": {"Hf 5d": {"electrons_per_atom": 3.0, "centre_eV": -1.81, "lower_mark_eV": -4.3, "upper_mark_eV": -0.4}, "Mo 4d": {"electrons_per_atom": 5.4, "centre_eV": -1.42, "lower_mark_eV": -3.3, "upper_mark_eV": -0.4}, "Al 3p": {"electrons_per_atom": 2.4, "centre_eV": -2.39, "lower_mark_eV": -5.0, "upper_mark_eV": -0.4}}, "states_at_the_fermi_level_per_eV_per_atom": 0.56, "mean_states_per_eV_per_atom_in_ranges_from_the_fermi_level": {"−1.5 to 0 eV": 1.2, "−0.3 to 0 eV": 0.8, "0 to 0.3 eV": 0.52, "0 to 1.5 eV": 0.45}, "shares_at_the_fermi_level_percent": {"Hf 5d": 47, "Mo 4d": 25, "Al 3p": 16, "the rest": 12}, "states_at_the_fermi_level_per_eV_per_atom_of_its_element": {"Hf 5d": 0.52, "Mo 4d": 0.57, "Al 3p": 0.36}}, "ground_state": {"method": "r²SCAN", "program": "our DFT code", "energy_above_hull_meV_per_atom": 30, "magnetic_order": "none"}, "notes_on_the_results": {"notes": ["Within 1.5 eV of the Fermi level the density of states, per eV and atom and averaged over about 0.1 eV, is highest (1.62) at −1.05 eV. It stays above half of that from −1.83 to −0.18 eV, which reaches beyond those 1.5 eV. Within 1.5 eV of the Fermi level it is lowest (0.23) at +0.65 eV.", "The remaining notes are on the crystal's structure and ground state.", "The crystal lies 30 meV per atom above another structure of this formula, one from OQMD in space group P4/mmm too but with its atoms arranged differently."]}, "run_times": {"this_property": ["Our DFT code, r²SCAN single point with density of states (4 atoms, 640 k-points, 4,275-point k-mesh for the density of states): 44 s on 4 vCPUs (Intel Xeon)."]}}